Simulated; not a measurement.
{"formula": "AuSn4", "space_group": "Ccce", "property": "dilute substitutional solute", "of": {"solute": "V"}, "method": {"name": "r²SCAN supercell, relaxed in a fixed cell and corrected for its strain", "program": "dft", "known_error": "In pure non-magnetic metals, plain r²SCAN missed 22 measured heats of solution by 0.13 eV on average and up to 0.5, 32 changes of volume by 0.6 Å³ and up to 3.8, with transition metals' the worst, and 18 bindings with a vacancy by 0.07 eV and up to 0.2, and all three heats at saturation were 0.3 to 0.7 eV too high; no compound was checked."}, "notes": ["One atom of V took the place of one of Au or Sn in a supercell of 60 atoms that repeats every 11.9 Å, and the atoms were relaxed in the fixed cell. Each of two unlike sites was calculated.", "The values leave out spin–orbit coupling.", "The remaining notes are on the crystal's structure and ground state.", "r²SCAN puts grey tin, the reference for Sn, about 0.1 eV per atom too far below white tin, the metal (against the real difference in Mehl et al., arXiv:2010.07168). So a metal's formation energy can be about 0.1 eV too high for each Sn atom, as our fit to measured intermetallics also finds, with a wide scatter. That changes its energy above the hull only where elemental Sn is a competing phase."], "structure": {"origin_choice": 2, "cell": {"a": 6.577, "b": 11.853, "c": 6.538}, "sites": [["Au", "4a", 0, 0.25, 0.25], ["Sn", "16i", 0.1647, 0.1194, 0.5852]], "relaxed_in": "r²SCAN", "starting_structure": "a measured one from the Crystallography Open Database"}, "values": {"replaces": "Au", "heat_of_solution_from_its_element_eV": 0.27, "chemical_potential_of_the_replaced_atom_for_that_heat_from_its_element_eV": -0.29, "heat_of_solution_at_saturation_eV": 0.52, "change_of_volume_Å3_per_solute_atom": -6.2, "solute_moment_μB": 2.2}, "ground_state": {"method": "r²SCAN", "program": "dft", "energy_above_hull_meV_per_atom": 85, "magnetic_order": "none"}, "notes_on_the_results": {"notes": ["Its heat of solution on Au is 0.27 eV, counted from bcc V (space group Im-3m). By these energies the host lies above a mixture of other phases, and so can't grow in equilibrium. The conditions that those would set stand in for its growth, with a chemical potential, counted from the element at 0 K, of −0.29 eV for Au. The heat would be 0.51 eV on Sn. At saturation the heat on Au is 0.52 eV, with chemical potentials, counted from the elements at 0 K, of −0.26 eV for V and −0.29 eV for Au, in equilibrium with elemental Sn, solid Au₂Sn₃ from our own calculations and solid V₂Sn from OQMD. That heat depends on how stable solid Au₂Sn₃ and solid V₂Sn really are, for which only a predicted structure was used. The higher the heat at saturation, the less dissolves. The host lies 85 meV per atom above its competing phases of other formulas, and is taken as level with them for the chemical potentials, which is a convention: setting them by the host and some of those phases could move a heat by many times that much.", "With the V on Au, relaxing moves the nearest atoms: 8 Sn by 0.07 Å inwards. The V stays on the site, and as nearest neighbours has 8 Sn at 2.83 Å. By the cell's stress and the host's bulk modulus, each atom of V would shrink the crystal by 6.2 Å³, or 25% of a mean atom's volume. The V has a moment of 2.24 μB. A real solute's may fluctuate or be screened, which this calculation can't show, and its size and heat depend on it. The cell has a net moment of 2.72 μB, along the solute's.", "On Sn the V would change the volume by −11.3 Å³, has a moment of 2.72 μB, and has 2 Au at 2.87 Å and 7 Sn at 2.93 to 3.41 Å.", "No site between the atoms was calculated. Each cell was relaxed again after the V had been pushed 0.3 Å off its place, so that no symmetry could hold it. That gained no more than 0.02 eV. A lower form may still have been missed. Zero-point motion and the entropy of vibrations are left out.", "The remaining notes are on the crystal's structure and ground state.", "The crystal's relaxation began in space group Aea2 with 10 atoms in the primitive cell, and ended within 0.03 Å of the higher symmetry of space group Ccce."]}, "run_times": {"this_property": ["Choice of a supercell: 2 s on 16 vCPUs (Intel Xeon).", "r²SCAN single point, 5 runs: from 13 s (10 atoms, 750 k-points) to 2.7 min (60 atoms, 16 k-points, spin-polarised) on 16 vCPUs (AMD EPYC), summing to 5.3 min.", "r²SCAN single point, 2 runs (60 atoms, 5×5×5 k-mesh, spin-polarised): 5.4 to 8.4 min each on 32 vCPUs (AMD EPYC).", "r²SCAN relaxation in a fixed cell, 8 runs (60 atoms, 16 k-points): from 61 s (4 steps) to 7.6 min (spin-polarised, 6 steps) on 16 vCPUs, summing to 31 min.", "Together these used 17 vCPU-hours.", "Its runs, timed or not, include those on the perfect crystal, but not any shared ones behind its elements' energies and its competing phases."]}}